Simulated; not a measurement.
{"formula": "CoSn", "space_group": "P6/mmm", "property": "dilute substitutional solute", "of": {"solute": "In"}, "method": {"name": "r²SCAN supercell, relaxed in a fixed cell and corrected for its strain", "program": "dft", "known_error": "In pure non-magnetic metals, plain r²SCAN missed 22 measured heats of solution by 0.13 eV on average and up to 0.5, 32 changes of volume by 0.6 Å³ and up to 3.8, with transition metals' the worst, and 18 bindings with a vacancy by 0.07 eV and up to 0.2, and all three heats at saturation were 0.3 to 0.7 eV too high; no compound was checked; no magnet was checked in this functional."}, "notes": ["One atom of In took the place of one of Sn or Co in an antiferromagnetic supercell of 48 atoms that repeats every 10.0 Å, and the atoms were relaxed in the fixed cell. Each of four unlike sites was calculated.", "An element's sites are numbered in the order in which the structure lists them.", "The values leave out spin–orbit coupling.", "The remaining notes are on the crystal's structure and ground state.", "r²SCAN puts the magnetic metals Cr, Fe and Co too low in energy beside many of their compounds, so one that has been made can seem unstable, most of all where that element is among its competing phases. r²SCAN puts grey tin, the reference for Sn, about 0.1 eV per atom too far below white tin, the metal (against the real difference in Mehl et al., arXiv:2010.07168). So a metal's formation energy can be about 0.1 eV too high for each Sn atom, as our fit to measured intermetallics also finds, with a wide scatter. That changes its energy above the hull only where elemental Sn is a competing phase.", "r²SCAN can give a metal moments that are too large, or that the real one lacks, and can choose the wrong order."], "caution": "Some of these results are doubtful; see the notes after them.", "structure": {"cell": {"a": 5.256, "c": 4.291}, "sites": [["Co", "3f", 0.5, 0, 0], ["Sn", "1a", 0, 0, 0], ["Sn", "2d", "1/3", "2/3", 0.5]], "relaxed_in": "r²SCAN", "starting_structure": "a calculated one from the Materials Project"}, "values": {"replaces": "Sn", "site": ["Sn", "1a", 0, 0, 0], "heat_of_solution_from_its_element_eV": -0.24, "chemical_potential_of_the_replaced_atom_for_that_heat_from_its_element_eV": 0.0, "heat_of_solution_at_saturation_eV": -0.23, "change_of_volume_Å3_per_solute_atom": 1.0}, "ground_state": {"method": "r²SCAN", "program": "dft", "energy_above_hull_meV_per_atom": 52, "magnetic_order": "antiferromagnetic"}, "notes_on_the_results": {"notes": ["Its heat of solution on Sn1 is −0.24 eV, counted from tetragonal In (space group I4/mmm), so dissolving it gives off heat. By these energies the host lies above a mixture of other phases, and so can't grow in equilibrium. The conditions that those would set stand in for its growth, with a chemical potential, counted from the element at 0 K, of 0.00 eV for Sn. The heat would be −0.06 eV on Sn2, 1.96 eV on Co and 2.24 eV on Co. At saturation the heat on Sn1 is −0.23 eV, with chemical potentials, counted from the elements at 0 K, of −0.02 eV for In and 0.00 eV for Sn, in equilibrium with elemental Co, elemental Sn and solid CoIn₃ from the Materials Project. With little or no cost even then, it may dissolve far beyond the dilute limit, or form a compound that isn't listed. The host lies 52 meV per atom above its competing phases of other formulas, and is taken as level with them for the chemical potentials, which is a convention: setting them by the host and some of those phases could move a heat by many times that much.", "With the In on Sn1, relaxing moves the nearest atoms: 6 Co by 0.03 Å outwards. The In stays on the site, and as nearest neighbours has 6 Co at 2.63 to 2.67 Å. By the cell's stress and the host's bulk modulus, each atom of In would swell the crystal by 1.0 Å³, or 6% of a mean atom's volume. The In itself has next to no moment. The cell has a net moment of 0.36 μB.", "On Sn2 the In would change the volume by +1.3 Å³, and has 6 Co at 2.66 Å and 3 Sn at 3.00 Å. On Co it would change the volume by +15.8 Å³, and has 4 Co at 2.60 Å and 6 Sn at 2.76 to 2.83 Å.", "With the In on Co, a check fails. It changes the moments of atoms over 5.0 Å away by up to 0.5 μB, so the supercell has left the crystal's magnetic state. That bears only on a much dearer site's figure.", "No site between the atoms was calculated. Each cell was relaxed again after the In had been pushed 0.3 Å off its place, so that no symmetry could hold it. That gained no more than 0.02 eV. A lower form may still have been missed. Zero-point motion and the entropy of vibrations are left out.", "The remaining notes are on the crystal's structure and ground state.", "A non-collinear magnetic order, of which none was calculated, is likely to be lower.", "In its magnetic order, a distortion strains the crystal by up to 1.7% and shifts atoms by up to 0.02 Å, which is averaged out in the structure that is given."]}, "run_times": {"this_property": ["Choice of a supercell: 4 s on 16 vCPUs (Intel Xeon).", "r²SCAN single point (12 atoms, 864 k-points, spin-polarised): 44 s on 16 vCPUs (AMD EPYC).", "r²SCAN single point, 6 runs (spin-polarised): from 31 s (12 atoms, 864 k-points) to 8.0 min (48 atoms, 6×6×6 k-mesh) on 16 vCPUs, summing to 25 min.", "r²SCAN relaxation in a fixed cell, 12 runs (48 atoms, 3×3×3 k-mesh, spin-polarised): from 58 s (4 steps) to 3.9 min (6 steps) on 16 vCPUs (AMD EPYC), summing to 27 min.", "Together these used 14 vCPU-hours.", "Its runs, timed or not, include those on the perfect crystal, but not any shared ones behind its elements' energies and its competing phases."]}}